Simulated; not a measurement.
{"formula": "ScAlCr2S6", "space_group": "R3", "property": "magnetic ordering temperature, exchange couplings and magnons", "method": {"name": "r²SCAN fit to collinear orders' energies, with a classical Monte Carlo", "program": "The DFT code and UppASD 6.0.2", "known_error": "On insulators in our tests, it came within a quarter of the measured ordering temperature for 8 of 17, and was mostly too high."}, "notes": ["The couplings are from the energies of collinear orders, with the relaxed crystal held. 17 runs were made, in cells of up to 20 atoms. The k-meshes have 24 to 64 points.", "The Curie–Weiss temperature is much rougher than an ordering temperature, and can have the wrong sign where couplings compete.", "A coupling's neighbours are the number of such pairs that an atom of its first site has, on average.", "With the same couplings, quantum spins S would have mean-field and Curie–Weiss temperatures (S + 1)/S times as large as these classical ones.", "For Cr, Mn, Fe and Ni, r²SCAN's couplings are about 1.2 to 2.2 times too strong (judging by Alaei et al., arXiv:2504.15764). Classical spins order too low, which partly hides that in the temperature.", "An element's sites are numbered as they come in the structure.", "The remaining notes are on the crystal's structure and ground state.", "r²SCAN can choose the wrong magnetic order, or give one to a crystal that really has none."], "caution": "The crystal's structure or ground state is in some doubt; see the notes after the results.", "values": {"curie_temperature_K": 69, "mean_field_temperature_K": 107, "curie_weiss_temperature_K": 107, "model_keeps_the_order": true, "magnon_bandwidth_meV": 41, "spin_wave_stiffness_meV_Å2": 46, "exchange_stiffness_pJ_per_m": 0.61, "mean_spins_with_what_they_induce_μB": {"Cr1": 3.0, "Cr2": 3.0}, "chief_couplings": [{"pair": "Cr1–Cr2", "distance_Å": 4.49, "neighbours": 3, "J_meV": 3.93}, {"pair": "Cr1–Cr2", "distance_Å": 4.52, "neighbours": 3, "J_meV": 6.83}, {"pair": "Cr1–Cr2", "distance_Å": 7.6, "neighbours": 3, "J_meV": -0.22}, {"pair": "Cr1–Cr2", "distance_Å": 7.62, "neighbours": 3, "J_meV": -0.38}, {"pair": "Cr1–Cr1", "distance_Å": 6.13, "neighbours": 6, "J_meV": -0.16}, {"pair": "Cr1–Cr1", "distance_Å": 6.59, "neighbours": 6, "J_meV": -0.54}, {"pair": "Cr1–Cr1", "distance_Å": 9.01, "neighbours": 6, "J_meV": 0.15}, {"pair": "Cr2–Cr2", "distance_Å": 6.13, "neighbours": 6, "J_meV": -0.46}, {"pair": "Cr2–Cr2", "distance_Å": 6.59, "neighbours": 6, "J_meV": 0.16}, {"pair": "Cr2–Cr2", "distance_Å": 9.01, "neighbours": 6, "J_meV": -0.12}]}, "structure": {"cell": {"a": 6.132, "c": 16.691}, "sites": [["Sc", "3a", 0, 0, 0], ["Al", "3a", 0, 0, 0.4987], ["Cr", "3a", 0, 0, 0.3075], ["Cr", "3a", 0, 0, 0.8091], ["S", "9b", 0.003, 0.3189, 0.8997], ["S", "9b", 0.0173, 0.7076, 0.4049]], "relaxed_in": "r²SCAN", "starting_structure": "a calculated one from the Alexandria database"}, "ground_state": {"method": "r²SCAN", "program": "dft", "energy_above_hull_meV_per_atom": 68, "magnetic_order": "ferromagnetic"}, "notes_on_the_results": {"notes": ["They are fitted to E = −Σ J e·e over pairs of unit vectors, so a positive J favours parallel spins. There are 10 couplings, out to 9.0 Å, which take in those of longer bonds. The fit has no separate term for 2 bonds within that reach, the shortest at 8.32 Å, so their couplings are either missing or taken in by others. The fit misses the energies by 0.12 meV per spin, where those energies span 31 meV per spin.", "All of one atom's couplings add up to: Cr1 +27.2, Cr2 +28.0 meV.", "In the model this order is stable against every small turn, so no spiral, canting or other order lies lower.", "The magnons are from linear spin-wave theory without anisotropy. Their stiffness is the geometric mean of three principal values that run from 39 to 62 meV Å².", "The remaining notes are on the crystal's structure and ground state.", "Without a U, the gap in r²SCAN of a compound with moments on an open d shell can be several times too narrow."]}, "run_times": {"this_property": ["r²SCAN single point, 7 runs (spin-polarised): from 13 s (10 atoms, 4×4×4 k-mesh) to 23 s (20 atoms, 32 k-points) on 4 vCPUs (AMD EPYC), summing to 2.2 min.", "r²SCAN single point, 10 runs (20 atoms, spin-polarised): from 9 s to 15 s (both of those: 32 k-points) on 16 vCPUs (AMD EPYC), summing to 2.0 min.", "UppASD, classical Heisenberg Monte Carlo temperature scan with the model's ground state and spin waves (2 spins and 30 couplings per cell, supercells of some thousands of spins): 20 s on 16 vCPUs (AMD EPYC).", "Together these used 47 vCPU-minutes."]}}